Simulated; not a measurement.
{"formula": "Li3CrH6", "space_group": "R-3c", "property": "relaxed structure and formation energy", "method": {"name": "r²SCAN", "program": "dft", "known_error": "On compounds other than oxides and halides in our tests, it missed measured formation enthalpies by 0.06 eV per atom and volumes by 1.6% on average. Its competing phases and elements may have used any of our builds. Put on one zero, their energies agreed within 0.13 meV per atom in nine of ten, but about one magnetic run in fifty ended in another state."}, "notes": ["A learned potential took the relaxation's first steps, and DFT finished it. No distortion of lower symmetry was looked for, except any that an order of spins or orbitals brings, so the crystal may be unstable against one.", "The hull is built from a list of measured and predicted phases of these elements, in the same method. Most of those were relaxed by a learned potential and then loosely by DFT, which in a few left the potential's cell as it was.", "In our tests the cohesive energies of 22 transition metals missed by 0.4 eV per atom on average, and a compound carries its elements' errors in proportion.", "The formation energy leaves out zero-point energy, which matters with so much hydrogen.", "The formation energy is relative to bcc Li, antiferromagnetic bcc Cr and H₂ molecules.", "Its gap is called direct or indirect in the zone of the magnetic cell, which is twice as large as the crystal's primitive cell and folds its bands.", "r²SCAN can choose the wrong magnetic order, or give one to a crystal that really has none."], "caution": "Some of these results are doubtful; see the notes after them.", "values": {"formation_energy_eV_per_atom": -0.308, "energy_above_hull_meV_per_atom": 23, "cohesive_energy_eV_per_atom": 2.53, "band_gap_eV": 3.1, "gap_is_direct": true, "least_direct_gap_eV": 3.1, "density_g_per_cm3": 1.46, "volume_Å3_per_atom": 8.96, "magnetic_order": "antiferromagnetic", "kind_of_order_is_decided_in_this_method": true, "net_moment_μB_per_formula_unit": 0.0, "dimensions_of_bonding": 3, "is_polar": false, "nearest_neighbours_Å": {"Cr–H": 1.71, "Li–H": 1.89}, "neighbours": {"Li": "6 H (2 at 1.89, 2 at 1.91 and 2 at 2.30 Å)", "Cr": "6 H at 1.71 Å [CrH₆ octahedron, angles 85 to 95°]", "H": "1 Cr at 1.71 Å and 3 Li (1 at 1.89, 1 at 1.91 and 1 at 2.30 Å)"}, "shortest_distances_of_other_pairs_Å": {"Li–Cr": 2.91, "Li–Li": 2.95}, "lowest_mixture_of_other_formulas": [{"formula": "LiH", "space_group": "Fm-3m", "share_of_atoms": 0.6, "formation_energy_eV_per_atom": -0.468, "structure_is_from": "the Materials Project"}, {"formula": "CrH2", "space_group": "I4/mmm", "share_of_atoms": 0.3, "formation_energy_eV_per_atom": -0.004, "structure_is_from": "the Materials Project"}, {"formula": "H2", "share_of_atoms": 0.1}], "energy_above_that_mixture_meV_per_atom": -26}, "structure": {"cell": {"a": 8.019, "c": 9.655}, "sites": [["Li", "18e", 0.3041, 0, 0.25], ["Cr", "6b", 0, 0, 0], ["H", "36f", 0.0597, 0.2027, 0.4065]], "relaxed_in": "r²SCAN", "before_relaxation": {"source": "a calculated one from the Alexandria database", "space_group": "R-3c", "cell": {"a": 7.978, "c": 9.489}, "sites": [["Li", "18e", 0.3138, 0, 0.25], ["Cr", "6b", 0, 0, 0], ["H", "36f", 0.0556, 0.204, 0.4064]]}}, "notes_on_the_results": {"notes": ["Through its 6 H, Li shares edges with 4 Li and 2 Cr, and corners with 4 Li (Li–H–Li 100°) and 2 Cr. Through its 6 H, Cr shares edges with 6 Li, and corners with 6 Li.", "The crystal lies 23 meV per atom above another structure of this formula, one from our own calculations in space group R-3. That structure has a formation energy of −0.331 eV per atom and 8.7 Å³ per atom, and is listed with 20 atoms in its primitive cell. On its own mesh of k-points, that structure's gap is 3.2 eV in r²SCAN (a full calculation may find another magnetic order, and a gap that differs by about 1 eV).", "Without a U, the gap in r²SCAN of a compound with moments on an open d shell can be several times too narrow."]}, "run_times": {"relaxation_and_ground_state": ["The learned potential PET-OMat, first guess at the structure, which DFT may not use (20 atoms): 10 s on 4 vCPUs (AMD EPYC).", "r²SCAN single point, 6 runs: from 6 s (20 atoms, 54 k-points, light settings) to 16 s (40 atoms, 3×3×3 k-mesh, spin-polarised, light settings) on 4 vCPUs (Intel Xeon), summing to 58 s.", "r²SCAN single point, 6 runs (spin-polarised): from 7 s (40 atoms, 32 k-points, light settings) to 17 s (40 atoms, 128 k-points) on 16 vCPUs (Intel Xeon), summing to 67 s.", "r²SCAN relaxation (20 atoms, 54 k-points, spin-polarised, 6 steps): 8 s on 16 vCPUs (Intel Xeon).", "r²SCAN single point with band energies, 2 runs (40 atoms, 128 k-points, spin-polarised): 23 s (bands at 42 k-points) and 25 s (bands at 20 k-points) on 16 vCPUs (Intel Xeon).", "Together these used 37 vCPU-minutes."]}}